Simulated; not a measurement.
{"formula": "CuSeO4·H2O", "space_group": "P-1", "property": "electric field gradients and quadrupole couplings", "method": {"name": "r²SCAN+U (U = 3 eV on Cu)", "program": "dft", "known_error": "In our tests on 74 crystals, none a known magnet or with a U, 83 quadrupole couplings lay typically 10% from the measured ones, but small ones can be far off, and in four salts with nearly degenerate d orbitals Fe's Mössbauer splittings were mostly 1.6 to 3 times too large."}, "notes": ["The gradients are for atoms at rest. Vzz is the tensor's principal value of largest size. A coupling is the size of eQVzz/h, for the isotope's tabulated quadrupole moment Q (Stone, IAEA, INDC(NDS)-0833, 2021). A site's number counts its element's sites in the structure's order.", "The gradients are those of the magnetic state, whose order, uneven filling of the orbitals or slight distortion can give a site a gradient or an asymmetry that the structure's symmetry forbids. Where it makes a site's atoms differ, the largest is given. An NQR line leaves out the hyperfine field of that order, which would split it.", "Our tests had no ²H. Where water or a CH₃, NH₃ or NH₄ group turns, a measured coupling is an average, and can be far smaller.", "The remaining notes are on the crystal's structure and ground state.", "In our tests on ten oxides and oxychlorides of divalent Cu, the gap in r²SCAN with a U missed measured ones by 0.4 eV on average, and was from 1.0 too narrow to 0.4 too wide.", "r²SCAN+U can choose the wrong magnetic order, or give one to a crystal that really has none."], "caution": "Some of these results are doubtful; see the notes after them.", "structure": {"cell": {"a": 5.112, "b": 5.543, "c": 7.463, "alpha": 103.67, "beta": 106.24, "gamma": 98.06}, "sites": [["Cu", "1a", 0, 0, 0], ["Cu", "1h", 0.5, 0.5, 0.5], ["H", "2i", -0.0292, 0.33, 0.3326], ["H", "2i", 0.0919, 0.5214, 0.2313], ["Se", "2i", 0.4314, 0.1265, 0.7692], ["O", "2i", 0.1284, 0.3817, 0.2872], ["O", "2i", 0.2205, 0.8075, 0.1538], ["O", "2i", 0.3041, 0.8359, 0.6252], ["O", "2i", 0.326, 0.1807, 0.9619], ["O", "2i", 0.33, 0.3338, 0.6539]], "relaxed_in": "r²SCAN+U (U = 3 eV on Cu)", "starting_structure": "a measured one from the Crystallography Open Database"}, "values": {"sites": {"Cu1": {"Vzz_1e21_V_per_m2": -18.5, "asymmetry": 0.06, "Vzz_axis": "at 84° to its shortest bond (to O)", "isotope": "63Cu", "quadrupole_coupling_size_MHz": 98.4, "highest_NQR_line_MHz": 49.2}, "Cu2": {"Vzz_1e21_V_per_m2": -20.7, "asymmetry": 0.17, "Vzz_axis": "at 85° to its shortest bond (to O)", "isotope": "63Cu", "quadrupole_coupling_size_MHz": 110, "highest_NQR_line_MHz": 55.4}, "H1": {"Vzz_1e21_V_per_m2": 3.06, "asymmetry": 0.08, "isotope": "2H", "quadrupole_coupling_size_MHz": 0.211, "highest_NQR_line_MHz": 0.162}, "H2": {"Vzz_1e21_V_per_m2": 3.55, "asymmetry": 0.09, "isotope": "2H", "quadrupole_coupling_size_MHz": 0.246, "highest_NQR_line_MHz": 0.19}, "Se": {"Vzz_1e21_V_per_m2": -2.16, "asymmetry": 0.79}, "O1": {"Vzz_1e21_V_per_m2": -11.0, "asymmetry": 0.84, "isotope": "17O", "quadrupole_coupling_size_MHz": 6.83, "highest_NQR_line_MHz": 1.85}, "O2": {"Vzz_1e21_V_per_m2": 17.0, "asymmetry": 0.37, "isotope": "17O", "quadrupole_coupling_size_MHz": 10.5, "highest_NQR_line_MHz": 3.07}, "O3": {"Vzz_1e21_V_per_m2": 17.9, "asymmetry": 0.17, "isotope": "17O", "quadrupole_coupling_size_MHz": 11.1, "highest_NQR_line_MHz": 3.3}, "O4": {"Vzz_1e21_V_per_m2": 17.6, "asymmetry": 0.34, "isotope": "17O", "quadrupole_coupling_size_MHz": 10.9, "highest_NQR_line_MHz": 3.2}, "O5": {"Vzz_1e21_V_per_m2": 17.5, "asymmetry": 0.36, "isotope": "17O", "quadrupole_coupling_size_MHz": 10.8, "highest_NQR_line_MHz": 3.17}}}, "ground_state": {"method": "r²SCAN+U", "program": "dft", "energy_above_hull_meV_per_atom": 0, "magnetic_order": "ferromagnetic", "kind_of_order_is_decided_in_this_method": false}, "notes_on_the_results": {"notes": ["By Löwdin's projections, Cu1's d orbitals hold 9.22 electrons, and dxy + dx²−y² − (dxz + dyz)/2 − dz² is −0.71, with z along the axis of Vzz; Cu2's d orbitals hold 9.21 electrons, and dxy + dx²−y² − (dxz + dyz)/2 − dz² is −0.72, with z along the axis of Vzz. These counts move charge from anions to cations, so they compare only between sites with like neighbours, and to about 0.03 electron. A positive imbalance makes Vzz more positive, but uneven p orbitals, which aren't counted, often outweigh it.", "Where the asymmetry is near 1, Vzz's sign and axis say little.", "The remaining notes are on the crystal's structure and ground state.", "The magnetic order is undecided, since the lowest states are too close to rank with confidence.", "The gap depends on the order: in r²SCAN+U and on the same k-points, another state, with opposed spins and no net moment, has a gap that is 0.13 eV wider.", "The electrons with a U may settle in several states, and this is the lowest that a search found in this cell."]}, "run_times": {"this_property": ["r²SCAN+U single point with electric field gradients (18 atoms, 240 k-points, spin-polarised): 66 s on 16 vCPUs (AMD EPYC).", "r²SCAN+U single point (18 atoms, 240 k-points, spin-polarised): 54 s on 16 vCPUs (AMD EPYC).", "Together these used 32 vCPU-minutes."]}}